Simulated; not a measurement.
{"formula": "CaCu2F9", "space_group": "P321", "property": "band gap and magnetic moments under pressure", "method": {"name": "r²SCAN, from cells of slightly less and more volume with the shape and atoms relaxed, at 0 K", "program": "dft", "known_error": "In our tests of r²SCAN on nine mostly stiff crystals without moments, the gap's dE/d ln V was on average 1.0 eV from the measured one and its dE/dP 7 meV per GPa, though a soft crystal's error per GPa can be many times that, and those tests say nothing of a magnet's slopes."}, "notes": ["The remaining notes are on the crystal's structure and ground state.", "r²SCAN can choose the wrong magnetic order, or give one to a crystal that really has none."], "caution": "Some of these results are doubtful; see the notes after them.", "values": {"gap_slope_with_pressure_meV_per_GPa": -25.6, "gap_slope_with_log_volume_eV": 0.72, "least_direct_gap_slope_with_log_volume_eV": 0.79, "log_moment_slope_with_log_volume": -0.08, "hydrostatic_bulk_modulus_GPa": 28.0}, "structure": {"cell": {"a": 4.911, "c": 7.19}, "sites": [["Ca", "1a", 0, 0, 0], ["Cu", "2d", "1/3", "2/3", 0.3521], ["F", "3f", 0.6365, 0, 0.5], ["F", "6g", 0.0352, 0.365, 0.2032]], "relaxed_in": "r²SCAN", "starting_structure": "a calculated one, made by putting other elements into a structure from the Materials Project or the Crystallography Open Database and relaxing it with the learned potential PET-OMat"}, "ground_state": {"method": "r²SCAN", "program": "dft", "energy_above_hull_meV_per_atom": 77, "band_gap_eV": 0.26, "magnetic_order": "antiferromagnetic"}, "notes_on_the_results": {"notes": ["With 1% less and more volume (steps of 0.01 in ln V), and the shape and atoms relaxed, in the same magnetic order, the pressure changes by +0.29 and −0.27 GPa, which is a bulk modulus of 28.0 GPa. Each 1% of volume changes a by 0.48% and c by 0.04%.", "The r²SCAN gap changes by −8 meV when squeezed and by +7 meV when stretched, so dE/d ln V is 0.72 eV and dE/dP is −25.6 meV per GPa.", "The least direct gap changes by −9 meV when squeezed and by +7 meV when stretched, so its dE/d ln V is 0.79 eV and its dE/dP is −28.2 meV per GPa.", "The integral of the spin density's size, which is 0.25 μB per atom, changes by +0.09% when squeezed and by −0.08% when stretched, so d ln m/d ln V is −0.08.", "A slope of under 1 eV in the volume is within the method's error, so even its sign is unsure.", "The remaining notes are on the crystal's structure and ground state.", "In its magnetic order, a distortion strains the crystal by up to 2.0% and shifts atoms by up to 0.06 Å, which is averaged out in the structure that is given.", "Without a U, the gap in r²SCAN of a compound with moments on an open d shell can be several times too narrow."]}, "run_times": {"this_property": ["r²SCAN relaxation in a fixed cell, 9 runs (24 atoms, 144 k-points, spin-polarised): from 35 s (1 step) to 76 s (6 steps) on 16 vCPUs (AMD EPYC), summing to 8.4 min.", "r²SCAN single point with band energies, 3 runs (24 atoms, 144 k-points, spin-polarised): from 74 s to 82 s (both of those: bands at 153 k-points) on 16 vCPUs (AMD EPYC), summing to 3.9 min.", "Together these used 3.3 vCPU-hours."]}}